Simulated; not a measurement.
{"formula": "CuMnCrS4", "space_group": "Imma", "property": "magnetic moments under pressure", "method": {"name": "r²SCAN, from cells of slightly less and more volume with the shape and atoms relaxed, at 0 K", "program": "dft", "known_error": "In our tests of r²SCAN on three strongly magnetic metals, the net moment's fall with pressure was within 12% of the measured one in two of them, but three times too small in YFe₂, and in 29 crystals whose d ln m/d ln V was 1 or more, another meta-GGA found no magnetic order in half, and typically differed by a factor of two in the rest."}, "notes": ["The remaining notes are on the crystal's structure and ground state.", "Without a U, r²SCAN can turn an insulating sulfide or selenide with moments into a metal, as r²SCAN did GaV₄S₈ in our tests, though most such metals had no gap in HSE06 either.", "r²SCAN can give a metal moments that are too large, or that the real one lacks, and can choose the wrong order."], "values": {"log_moment_slope_with_log_volume": 0.89, "hydrostatic_bulk_modulus_GPa": 93.0}, "structure": {"cell": {"a": 6.982, "b": 6.958, "c": 9.808}, "sites": [["Cu", "4e", 0, 0.25, 0.6218], ["Mn", "4c", 0.25, 0.25, 0.25], ["Cr", "4a", 0, 0, 0], ["S", "8h", 0, 0.0161, 0.2442], ["S", "8i", 0.2339, 0.25, 0.0091]], "relaxed_in": "r²SCAN", "starting_structure": "a calculated one from the Alexandria database"}, "ground_state": {"method": "r²SCAN", "program": "dft", "energy_above_hull_meV_per_atom": 0, "magnetic_order": "ferromagnetic"}, "notes_on_the_results": {"notes": ["With 2% less and more volume (steps of 0.02 in ln V), and the shape and atoms relaxed, in the same magnetic order, the pressure changes by +1.95 and −1.77 GPa, which is a bulk modulus of 93.0 GPa. Each 1% of volume changes a by 0.36%, b by 0.33% and c by 0.31%.", "The integral of the spin density's size, which is 1.04 μB per atom, changes by −1.75% when squeezed and by +1.80% when stretched, so d ln m/d ln V is 0.89. The net moment doesn't change."]}, "run_times": {"this_property": ["r²SCAN relaxation in a fixed cell, 6 runs (14 atoms, 7×7×7 k-mesh, spin-polarised): from 21 s (2 steps) to 59 s (4 steps) on 16 vCPUs (AMD EPYC), summing to 3.5 min."]}}